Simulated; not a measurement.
{"step": "AlH2* + CuI* → AlH2I* + Cu*", "face": "θ-CuAl₂(101)", "about": "Part of a network of reactions for the thermal atomic layer deposition of CuAl2 on itself. The slab was cut from the crystal at rev-vdW-DF2's lattice (a = 6.044, c = 4.870 Å), and is 6.3 Å thick, with its lowest 42% of atoms held and Al and Cu outermost. In rev-vdW-DF2 its surface energy is 20% above that of the lowest face that was tried, (001), at chemical potentials midway between those of the film's equilibria with its two neighbouring solids. In rev-vdW-DF2's tests of this slab with Cl, CO and an adatom, a finer k-mesh than the energies' moved an energy of adsorption by up to 0.03 eV (2.5%), a wider cell (where the site was the same) by 0.01 eV (1.1%), and more held layers by 0.11 eV (10.4%), where the percentages are of those energies' mean size. By rev-vdW-DF2's static energies this ending would take up more Al even at the film's Al-poor limit, so a lone fragment here binds to a face that would probably be partly covered. The film is taken to be this form of the crystal, though it may grow in another, or be amorphous.", "method": "Plane-wave PAW DFT in our DFT code. rev-vdW-DF2 made the structures and vibrations, from starts that learned potentials proposed, and r²SCAN+rVV10, optB88-vdW and RPBE are single points on those structures. optB88-vdW is close kin to rev-vdW-DF2, so their agreement shows little, and RPBE has no dispersion, so it binds large fragments too weakly. A star marks what is adsorbed. Each fragment is alone in its cell on a clean face, where a film that grows is crowded and rough. Energies are electronic, with no zero-point energy unless they say so. The slab is Al48Cu24, with its lowest 30 atoms held, in a cell of 1.41 nm² by 22.5 Å, with a dipole correction. Its k-mesh is 2×2 shifted for structures and 3×3 shifted for energies, which are extrapolated from a Gaussian smearing of 0.2 eV. Each energy had a search for lower electronic states. rev-vdW-DF2's also tested for a magnet, and the other methods have spin only where it found one. Wavenumbers are with the slab held still, so by the reduced mass the stretch of a bond to one of its atoms is too low, by up to about half where that atom is much the lighter. Reactants and products are each at their lowest found, and apart, from runs that aren't among those timed here. For a metal complex that any cycle doses, a whole silane, H2, O2, O3 and N2O, that is only among the forms in which it lands from the gas. Atoms count as bonded within 1.22 times the sum of their covalent radii plus 0.1 Å, and hollows of different stacking aren't told apart.", "search": "The learned potential PET-MAD began 18 scans and 40 guesses with the bonds half made, and refined the lowest, which it also tried at 24 other places. Another learned potential climbed from 32 copies of the lowest tops. DFT tried 4 of the lowest paths, and a lower one may exist. Moves between sites and conformers are taken to be faster than the step. One calculator jumped between all these structures, which is the likely cause of any warning on its trajectory's energy.", "known_errors": ["Against 15 barriers of small molecules on Ru, Rh, Ir and NiAl, derived from measurements (three are those of functionals that match molecular beams, one of them RPBE), the mean absolute error was 0.41 eV (46% of the mean size) in rev-vdW-DF2, 0.50 (55%) in r²SCAN+rVV10, 0.35 (39%) in optB88-vdW and 0.16 (18%) in RPBE. On average rev-vdW-DF2 put the 7 from the gas 0.56 eV (77%) too low, the 5 splittings on the surface 0.29 eV (31%) too low and the 3 recombinations 0.28 eV (22%) too high. In rev-vdW-DF2, 29 differences between them of over 0.2 eV (0.87 on average) were 58% off, and 86% had the right sign. So rev-vdW-DF2 missed our pass mark (0.2 eV and 25%, with differences under 50% off and 85% right in sign). RPBE met it. Trends between faces are barely tested. No measured case had a halogen, a precursor or a large ligand, or was on Mo or a silicide.", "In all 26 whole reactions that were checked against tabulated enthalpies (of metal halides, carbonyls and RuO₄), all four methods put the way from the gaseous precursor to the film too far uphill, by a mean 1.6 to 1.9 eV a molecule (47% to 57% of the mean size). Their spread doesn't show this error, and how it's shared among the steps is unknown.", "A random 162 steps were searched again on PET-MAD alone, about three times as hard and from another seed. In rev-vdW-DF2 its top was over 0.1 eV lower (about 14% of a typical barrier) in 24, and that much higher in 11. Only 10 of the lower ones were converged saddles that lead to the products, and those were at most 0.5 eV lower.", "As a test of the program alone, VASP made r²SCAN+rVV10 single points on the same structures for 1099 steps of smaller fragments without spin. Its barriers differed from our DFT code's by a mean 0.004 eV (0.6% of their mean size), and by at most 0.03."], "outcome": "The top is a saddle that was converged on DFT's forces, with a negative curvature along its mode. DFT relaxations from its two sides gave the structures before and after it. Those could stop at 0.05 eV/Å, so either may be a shelf and no true minimum.", "top_above_the_reactants_eV": {"rev-vdW-DF2": 0.24, "r²SCAN+rVV10": 0.41, "optB88-vdW": 0.2, "RPBE": 0.19, "range": "0.22 eV, 85% of their mean size (0.21 eV without RPBE)"}, "reaction_energy_eV": {"rev-vdW-DF2": 0.02, "r²SCAN+rVV10": 0.1, "optB88-vdW": -0.02, "RPBE": -0.14, "range": "0.24 eV, of values near zero (0.12 eV without RPBE)", "signs": "differ, but only by RPBE's"}, "rates": {"about": "By transition-state theory, at kT/h over the highest in free energy of the top and the two sides, with no tunnelling, diffusion or count of equivalent paths. Where two fragments meet, a constant is per site, and is to be multiplied by both coverages. The adsorbate's atoms vibrate harmonically on a rigid slab, with imaginary modes and those under 50 cm⁻¹ raised to that, which understates the entropy of what is loosely bound.", "°C": [200, 300, 400], "forward": {"rev-vdW-DF2_zero_point_change_to_the_top_eV": 0.0, "rev-vdW-DF2_prefactor_over_the_top_at_300_°C_per_s": "1.2e+12", "log10_rate_constant_per_s": {"rev-vdW-DF2": [9.5, 10.0, 10.3], "r²SCAN+rVV10": [7.7, 8.4, 9.0], "optB88-vdW": [9.9, 10.3, 10.5], "RPBE": [10.0, 10.4, 10.6], "range": [2.3, 2.0, 1.6], "range_without_RPBE": [2.2, 1.9, 1.5]}}, "backward": {"rev-vdW-DF2_zero_point_change_to_the_top_eV": -0.04, "rev-vdW-DF2_prefactor_over_the_top_at_300_°C_per_s": "5.3e+12", "log10_rate_constant_per_s": {"rev-vdW-DF2": [10.8, 11.2, 11.4], "r²SCAN+rVV10": [9.8, 10.4, 10.8], "optB88-vdW": [10.7, 11.1, 11.4], "RPBE": [9.5, 10.1, 10.5], "range": [1.3, 1.1, 0.9], "range_without_RPBE": [1.0, 0.8, 0.6]}}}, "in_rev-vdW-DF2": {"apart": {"AlH2*": "Al to 2 Al and 1 Cu; H to 1 Al", "CuI*": "Cu to 5 Al and 1 Cu; I to 1 Al", "AlH2I*": "Al to 2 Al and 1 Cu; H to 1 Al (×2)", "Cu*": "Cu to 5 Al and 1 Cu"}, "along_the_path": {"before": {"eV_against_the_top_on_the_structures_mesh": -0.21, "parting_Cu4–I5_Å": 2.56, "forming_Al1–I5_Å": 3.82, "bonded": "Al to 2 Al and 1 Cu; H to 1 Al; Cu to 5 Al and 1 Cu; I to 1 Al"}, "top": {"eV_against_the_top_on_the_structures_mesh": 0.0, "parting_Cu4–I5_Å": 3.21, "forming_Al1–I5_Å": 2.86, "bonded": "Al to 2 Al and 1 Cu; H to 1 Al; Cu to 5 Al and 1 Cu; I to 1 Al"}, "after": {"eV_against_the_top_on_the_structures_mesh": -0.09, "parting_Cu4–I5_Å": 4.32, "forming_Al1–I5_Å": 2.68, "bonded": "Al to 2 Al and 1 Cu; H to 1 Al; Cu to 5 Al and 1 Cu; I to 1 Al"}}, "at_the_top": {"bonds_to_the_slab_Å": {"Al1–Cu(s)": [2.4], "Al1–Al(s)": [3.06, 3.1], "H3–Al(s)": [1.83], "Cu4–Al(s)": [2.4, 2.56, 2.59, 2.6, 2.67], "Cu4–Cu(s)": [2.54], "I5–Al(s)": [2.84]}, "own_bonds_Å": {"Al1–H2": 1.59, "Al1–H3": 1.73, "Al1–I5": 2.86}, "bader_charge_e": -1.14, "bader_charges_e": {"Al1": 1.86, "H2": -0.69, "H3": -0.81, "Cu4": -0.88, "I5": -0.62}, "work_function_eV": {"clean": 4.6, "with_it": 4.72}, "d_band_centre_of_the_bonded_atoms_when_clean_eV": -3.3, "largest_move_of_a_slab_atom_Å": 0.53, "wavenumbers_cm-1": "31i 29 64 101 116 133 148 168 241 394 452 578 798 1388 1856", "structure_Å": "Al1 0.00 0.00 1.65; H2 0.33 -0.93 2.90; H3 -1.69 -0.17 1.32; Cu4 1.79 4.11 0.31; I5 0.42 2.60 2.78; Al(s) 0.27 -1.87 -0.81; Cu(s) 1.22 0.45 -0.37; Al(s) -0.23 2.58 0.01; Al(s) -2.81 -0.89 0.07; Al(s) 2.23 4.53 -2.02; Al(s) 0.18 5.94 -0.58; Al(s) 3.24 2.08 -0.64; Cu(s) 4.26 4.39 -0.24; Al(s) 2.87 6.45 0.07"}}, "run_times": ["a search for a fragment's poses with the learned potential PET-MAD (75 atoms): 152 s on 16 vCPUs (Intel Xeon).", "a search for a step's saddles with the learned potential PET-MAD (77 atoms): 976 s on 16 vCPUs (Intel Xeon).", "rev-vdW-DF2 search for a saddle and its ends in our DFT code, with the learned potential PET-MAD choosing the steps, 2 runs (77 atoms): 293 to 2,362 s each on 16 vCPUs (AMD EPYC, Intel Xeon).", "rev-vdW-DF2 relaxation of a slab in our DFT code (72 atoms): 53 s on 16 vCPUs (Intel Xeon).", "rev-vdW-DF2 single point on a slab in our DFT code, with a search for lower electronic states, 3 runs (72 to 77 atoms): 18 to 377 s each on 16 vCPUs (AMD EPYC, Intel Xeon).", "r²SCAN+rVV10 single point on a slab in our DFT code, with a search for lower electronic states, 2 runs (72 to 77 atoms): 152 to 263 s each on 16 vCPUs (Intel Xeon).", "optB88-vdW single point on a slab in our DFT code, with a search for lower electronic states, 2 runs (72 to 77 atoms): 28 to 53 s each on 16 vCPUs (AMD EPYC, Intel Xeon).", "RPBE single point on a slab in our DFT code, with a search for lower electronic states, 2 runs (72 to 77 atoms): 21 to 34 s each on 16 vCPUs (AMD EPYC).", "searches for saddles and their ends with a learned potential, and not DFT (77 atoms): 8 s on one shared H100.", "rev-vdW-DF2 force constants of an adsorbate by finite differences in our DFT code (77 atoms): 287 s on 16 vCPUs (AMD EPYC)."]}